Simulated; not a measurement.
{"material": "amorphous BNbO₄ on GaN", "family": "amorphous insulators on GaN and silicon carbide", "design": {"channel": "GaN", "host": "B", "guest": "Nb", "share": 0.5, "nitrogen": 0}, "what": "one cell of amorphous BNbO₄", "formula": "Nb18B18O72", "method": "Quenched from the melt with the learned potential PET-MAD, which also gave the vibrations, and relaxed with its cell in r²SCAN (our DFT code). The gap with vibrations is from one snapshot, so its difference from the gap at rest is noisy. A gap is at Γ. It passes over one filled level for every 20 anions, and up to as many empty ones that are spread over fewer than ten atoms. The number of empty levels that are passed over is 0 in r²SCAN, 0 in HSE06, and in dielectric-dependent PBE0 0 at rest and 1 in the snapshot. So those four gaps may not all end on the same level. With no empty level passed over in each, and the same filled ones, the gaps would be 3.61, 4.67, 6.37 and 5.95 eV. Our DFT code is version 0.2.0, and VASP is version 6.6.1, in our patched build r10. PET-MAD gives forces in two ways, as the gradient of its energy and by a quicker direct prediction, which needn't agree with it. This cell was quenched with the gradient, and the glasses in the method's own check against measurements with the direct forces. The optical permittivity is from r²SCAN in VASP.", "check_against_measurements": {"summary": "Barriers for holes were compared with 18 photoemission values from three groups, mostly of simple oxides on GaN. A change of insulator within one group's values was 0.63 eV off, against 1.03 eV for predicting no change, but among the metal oxides alone it was hardly better than predicting no change. Barriers for electrons failed the same check (1.6 eV off, no better than no change), and oxynitrides, the interface's own dipole and the other properties are unchecked.", "properties": {"barrier for holes": {"bar": "missed, with an error in a change of 0.63 eV, where 0.5 was allowed and predicting no change gives 1.03", "least_change_taken_as_resolved": "0.65 eV"}}, "failed": {"barrier for electrons": "an error in a change of 1.63 eV, against a bar of 0.50 and 1.60 for predicting no change"}}, "known_limit": "Against 12 measured cases on GaN and SiC, ten of this method's conduction edges were within about 0.8 eV, as often high as low. MgO's was about 3 eV too low, and that of an oxide of Al and Ti 1.5 eV too high. So a change in the barrier for electrons between insulators was no better than predicting none.", "caveats": ["By our own rule, a cell is partly crystallised if its cations' strongest Bragg peak is over half a perfect crystal's. Glassy ones have 0.15 to 0.4 of it, and some lie between.", "The hybrid's gaps of these glasses can miss those of real films by about 2 eV either way. Silica's is 9.9 eV against a measured 8.9 (Afanas'ev and Stesmans, 2000), and MgO's barriers on GaN are 2.3 eV for holes and 0.1 for electrons, against a measured 1.2 and 2.8 (Supardan and colleagues, 2019)."], "quench_ps": 14.1, "partly_crystallised": false, "density_g_cm3": 2.702, "optical_permittivity_zz": 2.861, "gap_ev": {"r2scan": 3.606, "hse06": 4.666, "dielectric_dependent_pbe0": 6.373, "dielectric_dependent_pbe0_with_vibrations": 6.028}, "cations": {"B": {"anions_around": 3.056, "median_bond_angstrom": 1.369}, "Nb": {"anions_around": 5.222, "median_bond_angstrom": 1.927}}, "largest_force_left_ev_angstrom": 0.046, "structure_from_learned_potential": {"lattice_angstrom": [[12.34, 0.0, 0.0], [0.0, 12.34, 0.0], [0.0, 0.0, 12.34]], "sites_fractional": [["O", 0.1684, 0.4195, 0.8153], ["O", 0.6122, 0.1579, 0.9488], ["B", 0.7328, 0.1188, 0.2571], ["O", 0.8123, 0.2449, 0.7103], ["O", 0.3654, 0.4715, 0.4101], ["O", 0.1507, 0.6174, 0.8975], ["O", 0.2318, 0.3563, 0.0136], ["O", 0.8243, 0.4093, 0.808], ["O", 0.9669, 0.5029, 0.9038], ["Nb", 0.0025, 0.5192, 0.4653], ["O", 0.8396, 0.0346, 0.6213], ["Nb", 0.1073, 0.4564, 0.9604], ["O", 0.7041, 0.6114, 0.2801], ["O", 0.2828, 0.2492, 0.4403], ["O", 0.1982, 0.0494, 0.5388], ["O", 0.5168, 0.787, 0.6088], ["O", 0.0722, 0.5089, 0.2908], ["O", 0.1598, 0.8592, 0.8964], ["Nb", 0.359, 0.3398, 0.3318], ["O", 0.982, 0.3123, 0.7392], ["O", 0.3621, 0.7195, 0.9406], ["O", 0.0217, 0.7985, 0.3407], ["Nb", 0.1117, 0.3946, 0.6808], ["B", 0.4693, 0.4712, 0.4683], ["Nb", 0.6574, 0.7466, 0.6427], ["B", 0.6179, 0.3291, 0.4449], ["O", 0.028, 0.6692, 0.1957], ["O", 0.2138, 0.3729, 0.2763], ["Nb", 0.6942, 0.561, 0.4091], ["O", 0.7279, 0.9443, 0.968], ["Nb", 0.6761, 0.6631, 0.9024], ["Nb", 0.333, 0.573, 0.6211], ["Nb", 0.1502, 0.228, 0.0434], ["B", 0.8715, 0.3266, 0.7556], ["B", 0.5106, 0.1613, 0.9939], ["O", 0.3395, 0.6081, 0.7617], ["O", 0.7118, 0.6758, 0.5265], ["O", 0.0811, 0.3809, 0.4215], ["O", 0.1326, 0.8345, 0.4917], ["B", 0.4357, 0.1002, 0.3493], ["O", 0.1048, 0.523, 0.1012], ["O", 0.0362, 0.3254, 0.9862], ["Nb", 0.1572, 0.1815, 0.4882], ["B", 0.5996, 0.1382, 0.4138], ["O", 0.1495, 0.1123, 0.9441], ["O", 0.4462, 0.4814, 0.5863], ["O", 0.655, 0.6355, 0.746], ["B", 0.0701, 0.5686, 0.1936], ["B", 0.0599, 0.1355, 0.2481], ["O", 0.7417, 0.8735, 0.6283], ["B", 0.0739, 0.7638, 0.4311], ["O", 0.0612, 0.2157, 0.1714], ["O", 0.6658, 0.8781, 0.1968], ["B", 0.7789, 0.9639, 0.6781], ["O", 0.6848, 0.8128, 0.8278], ["O", 0.2547, 0.0084, 0.7495], ["O", 0.3821, 0.5318, 0.9873], ["O", 0.852, 0.0011, 0.113], ["Nb", 0.1364, 0.9986, 0.83], ["Nb", 0.2347, 0.7257, 0.852], ["O", 0.4442, 0.2492, 0.9813], ["O", 0.264, 0.1644, 0.1314], ["O", 0.414, 0.3852, 0.1942], ["O", 0.4784, 0.0747, 0.0558], ["O", 0.7155, 0.1639, 0.1575], ["O", 0.6959, 0.4025, 0.4259], ["Nb", 0.9296, 0.1483, 0.6722], ["B", 0.9009, 0.0419, 0.2066], ["O", 0.8364, 0.0869, 0.2842], ["O", 0.4274, 0.1981, 0.2951], ["O", 0.6447, 0.224, 0.4665], ["O", 0.5081, 0.3587, 0.4401], ["O", 0.7585, 0.9851, 0.7863], ["Nb", 0.3572, 0.0453, 0.1508], ["O", 0.5009, 0.0939, 0.4395], ["B", 0.1267, 0.4131, 0.3249], ["B", 0.8626, 0.4879, 0.8754], ["O", 0.7355, 0.7376, 0.0209], ["B", 0.4096, 0.7934, 0.5726], ["O", 0.387, 0.0129, 0.3025], ["B", 0.4238, 0.6288, 0.9585], ["O", 0.1744, 0.2743, 0.6257], ["O", 0.5435, 0.5514, 0.4334], ["O", 0.1979, 0.5031, 0.6022], ["O", 0.5764, 0.4246, 0.0388], ["Nb", 0.7745, 0.8534, 0.1162], ["O", 0.8438, 0.1779, 0.9513], ["O", 0.0096, 0.0393, 0.22], ["Nb", 0.7431, 0.108, 0.0144], ["O", 0.3625, 0.6983, 0.5375], ["O", 0.8664, 0.5382, 0.4246], ["O", 0.0659, 0.6583, 0.4658], ["O", 0.2203, 0.7713, 0.7042], ["O", 0.0036, 0.1811, 0.5482], ["O", 0.5357, 0.6408, 0.947], ["O", 0.8896, 0.7981, 0.204], ["B", 0.9795, 0.7535, 0.2487], ["O", 0.2901, 0.9347, 0.1011], ["O", 0.6499, 0.097, 0.3247], ["B", 0.7218, 0.912, 0.8612], ["O", 0.1046, 0.1479, 0.3473], ["O", 0.9905, 0.476, 0.6073], ["O", 0.7836, 0.5584, 0.9115], ["Nb", 0.4417, 0.3939, 0.0436], ["O", 0.0097, 0.0938, 0.7843], ["O", 0.075, 0.9247, 0.6988], ["Nb", 0.1983, 0.9027, 0.6117], ["O", 0.3544, 0.8858, 0.5774]]}, "structure_after_r2scan": {"lattice_angstrom": [[12.378, 0.25, -0.301], [0.25, 12.218, 0.146], [-0.301, 0.146, 12.282]], "sites_fractional": [["O", 0.1734, 0.4186, 0.8159], ["O", 0.5938, 0.1547, 0.9468], ["B", 0.7359, 0.1178, 0.2552], ["O", 0.8108, 0.2635, 0.7023], ["O", 0.3641, 0.4656, 0.4223], ["O", 0.1596, 0.6179, 0.8974], ["O", 0.2382, 0.3581, 0.0228], ["O", 0.8275, 0.4253, 0.8025], ["O", 0.9742, 0.5148, 0.8949], ["Nb", 0.9993, 0.5224, 0.4534], ["O", 0.8325, 0.0447, 0.6249], ["Nb", 0.1145, 0.4615, 0.958], ["O", 0.6769, 0.6053, 0.275], ["O", 0.2767, 0.2456, 0.4448], ["O", 0.1856, 0.053, 0.5361], ["O", 0.5183, 0.7906, 0.6114], ["O", 0.0688, 0.5089, 0.2866], ["O", 0.1665, 0.8616, 0.8983], ["Nb", 0.3613, 0.3346, 0.3432], ["O", 0.9822, 0.3213, 0.735], ["O", 0.3742, 0.7179, 0.9372], ["O", 0.0226, 0.8071, 0.3287], ["Nb", 0.1134, 0.3971, 0.6798], ["B", 0.472, 0.4652, 0.479], ["Nb", 0.6633, 0.7514, 0.6372], ["B", 0.6269, 0.326, 0.4548], ["O", 0.0219, 0.6734, 0.1891], ["O", 0.2152, 0.3727, 0.2768], ["Nb", 0.6849, 0.5612, 0.4082], ["O", 0.7167, 0.9459, 0.9623], ["Nb", 0.676, 0.661, 0.8979], ["Nb", 0.3373, 0.5662, 0.6257], ["Nb", 0.1607, 0.2279, 0.0427], ["B", 0.873, 0.3415, 0.7491], ["B", 0.4996, 0.1542, 0.0016], ["O", 0.3446, 0.5982, 0.7662], ["O", 0.7071, 0.6823, 0.5172], ["O", 0.0818, 0.3762, 0.4173], ["O", 0.1281, 0.835, 0.4903], ["B", 0.452, 0.0894, 0.3649], ["O", 0.1044, 0.5267, 0.099], ["O", 0.0454, 0.3291, 0.9764], ["Nb", 0.1462, 0.1909, 0.4832], ["B", 0.6174, 0.135, 0.4221], ["O", 0.1624, 0.1174, 0.9379], ["O", 0.4546, 0.4742, 0.597], ["O", 0.6797, 0.6355, 0.7401], ["B", 0.067, 0.5715, 0.1885], ["B", 0.0565, 0.1416, 0.2373], ["O", 0.7488, 0.8761, 0.6254], ["B", 0.0708, 0.7685, 0.4244], ["O", 0.0646, 0.2234, 0.1613], ["O", 0.6534, 0.8936, 0.1903], ["B", 0.7746, 0.9698, 0.6765], ["O", 0.6766, 0.815, 0.8222], ["O", 0.2556, 0.0083, 0.7475], ["O", 0.388, 0.5283, 0.9921], ["O", 0.8459, 0.9963, 0.1077], ["Nb", 0.1406, 0.003, 0.8273], ["Nb", 0.2397, 0.7277, 0.8531], ["O", 0.4297, 0.2441, 0.9964], ["O", 0.2615, 0.1455, 0.1424], ["O", 0.4163, 0.3824, 0.2093], ["O", 0.4777, 0.0645, 0.0646], ["O", 0.7117, 0.164, 0.1541], ["O", 0.6996, 0.4021, 0.4355], ["Nb", 0.9239, 0.1595, 0.6664], ["B", 0.9005, 0.0397, 0.1982], ["O", 0.8408, 0.0798, 0.2801], ["O", 0.4275, 0.1896, 0.3134], ["O", 0.6621, 0.2196, 0.4757], ["O", 0.5152, 0.3523, 0.4507], ["O", 0.746, 0.9894, 0.7818], ["Nb", 0.3672, 0.03, 0.1647], ["O", 0.5263, 0.0844, 0.4523], ["B", 0.1271, 0.4107, 0.3225], ["B", 0.8685, 0.4976, 0.8744], ["O", 0.7112, 0.7385, 0.0235], ["B", 0.4087, 0.7928, 0.5766], ["O", 0.4092, 0.9998, 0.3178], ["B", 0.4313, 0.6194, 0.9511], ["O", 0.1704, 0.2725, 0.6263], ["O", 0.5391, 0.5477, 0.4408], ["O", 0.2016, 0.5004, 0.6024], ["O", 0.5768, 0.4017, 0.0571], ["Nb", 0.7582, 0.8553, 0.1136], ["O", 0.8254, 0.182, 0.9448], ["O", 0.0089, 0.0468, 0.2013], ["Nb", 0.7327, 0.1098, 0.0106], ["O", 0.3666, 0.6954, 0.5457], ["O", 0.862, 0.5438, 0.4108], ["O", 0.0598, 0.6613, 0.4572], ["O", 0.2222, 0.7707, 0.7055], ["O", 0.9941, 0.1915, 0.5431], ["O", 0.5398, 0.6164, 0.9245], ["O", 0.8714, 0.7915, 0.2081], ["B", 0.9721, 0.7555, 0.2438], ["O", 0.3079, 0.9154, 0.1188], ["O", 0.6589, 0.1026, 0.327], ["B", 0.7106, 0.9145, 0.8553], ["O", 0.0915, 0.1525, 0.3422], ["O", 0.992, 0.482, 0.5975], ["O", 0.7916, 0.5608, 0.9255], ["Nb", 0.4408, 0.388, 0.0576], ["O", 0.0093, 0.1006, 0.7805], ["O", 0.0757, 0.9283, 0.6971], ["Nb", 0.1942, 0.9073, 0.6086], ["O", 0.3482, 0.8856, 0.578]]}, "run_times": ["r²SCAN and HSE06 on the channel's crystal in our DFT code (4 atoms): 11 s on 16 vCPUs (Intel Xeon).", "melt and quench of the insulator on the channel with PET-MAD, 10 runs (291 atoms): 758 to 3,425 s each on 16 vCPUs (AMD EPYC, Intel Xeon).", "r²SCAN relaxation of the stack in our DFT code, 10 runs (381 atoms): 578 to 895 s each on 16 vCPUs (Intel Xeon).", "melt, quench and vibrations of the glass with PET-MAD, on its energy's gradient, 6 runs (108 atoms): 3,241 to 3,745 s each on 4 vCPUs (AMD EPYC).", "r²SCAN relaxation of the glass in our DFT code, 6 runs (108 atoms): 176 to 920 s each on 16 vCPUs (AMD EPYC, Intel Xeon).", "levels of the glass in our DFT code, once with HSE06 and twice with dielectric-dependent PBE0, 6 runs (108 atoms): 249 to 489 s each on 16 vCPUs (AMD EPYC, Intel Xeon)."]}